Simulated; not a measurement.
{"material": "amorphous SiO₂/largely crystalline HfO₂ with an oxide layer of 75% Ge and 25% In", "family": "dipole layers between amorphous silica and largely crystalline hafnia", "design": {"dopant": "In", "codopant": "Ge", "share": 75}, "added_cations_1e14_per_cm2": {"Ge": 5.44, "In": 1.81}, "method": "Learned potentials made this structure. NEP89 quenched the two films, and PET-MAD relaxed them, and then, with every mass set to 25 u, melted the middle of the stack at 5000 K, held it at 3200 K for 4.5 ps, cooled it to 1400 K in 9 ps and then to 100 K, and relaxed it. r²SCAN at 500 eV (PAW, Γ point, dipole correction) then relaxed it for up to 12 steps, towards 0.12 eV/Å. Atoms tagged 0 stayed where the potentials put them, and those tagged 2 moved as one body. The undoped stacks' and crystalline oxides' values were calculated beforehand in the DFT code, with the same PAW files. A threshold shift is the vacuum step of a blank, which is the same stack with a layer of HfO₂, less this stack's.", "check_against_measurements": "This method missed its check: for six elements, differences between mean shifts were 0.32 V off, where 0.25 was allowed and predicting no change gives 0.44. That supports a large change's direction, and not its size. The other quantities are unchecked. No measured shift was compared for Ge. No measured shift was compared for In.", "limits": "There is no silicon channel, gate metal or fixed charge, and the layer was put at the interface by hand. The potentials have no explicit long-range electrostatics. PET-MAD's energies favour large dipoles more than r²SCAN's do, so it probably exaggerates differences between layers. The slab's free faces can set its gap. The melt's height is fixed by an assumed volume for each oxide, which the added thickness mostly repeats.", "note": "This is one small glass. Its step scatters from glass to glass by 0.6 to 1.2 V, depending on the layer, so only the mean of many is a prediction. A state's shares are as the DFT code divides it among the atoms, and another division would give other shares.", "zero_of_the_shifts": "The blank only adds HfO₂ to HfO₂, which should shift nothing, yet its vacuum step lies 0.26 ± 0.05 V from that of the stack with no layer, for an unknown cause. So the zero of these shifts is unsure by about that much, and those from the blank were mostly more negative than the measured ones. This layer's mean shift is negative from the blank and positive from the stack with no layer, so the calculation doesn't show which way it moves a threshold.", "threshold_shift_of_all_cells_V": {"mean": -0.107, "standard_error": 0.071, "cells": 124, "mean_from_the_stack_with_no_layer": 0.168}, "r2SCAN": {"vacuum_step_hafnia_less_silica_eV": -0.734, "slab_gap_eV": 3.158, "highest_filled_state_shares": {"O": 0.94, "Si": 0.0, "Hf": 0.04, "Ge": 0.02, "In": 0.0}, "lowest_empty_state_shares": {"O": 0.54, "Si": 0.08, "Hf": 0.01, "Ge": 0.02, "In": 0.35}, "threshold_shift_V": 0.186, "largest_force_left_eV_per_angstrom": 0.103, "dopants": {"Ge": {"effective_coordination_number": 4.07, "oxygen_bond_angstrom": 1.764, "share_of_its_oxygens_on_Si": 0.25, "share_of_its_oxygens_on_Hf": 0.5}, "In": {"effective_coordination_number": 4.34, "oxygen_bond_angstrom": 2.084, "share_of_its_oxygens_on_Si": 0.22, "share_of_its_oxygens_on_Hf": 0.67}}, "Si_O_Si_bridges": 44, "oxygens_on_one_Si": 8, "O_O_bonds": 0}, "structure_from_the_learned_potentials": {"cell_angstrom": [10.5, 10.5, 29.0], "elements": "O O Si Si O O O O O Si O O O Si Si Si O O Si O Si O O Si O Si O Si O O O O O O O Si Si O Si O Si Si Si O O O Si Si O Si O O O O Si O O Si O O O O O O Si O O O O O Si O Hf O O O O Hf Hf Hf O O O O O Hf O Hf O Hf O O O O Hf Hf O O Hf O O O Hf Hf Hf O O O O Hf O O Hf O O Hf Hf O O O O O O O O Hf O Hf O O O O Hf O O O Hf Hf O Hf O O Hf O Ge In Ge In O Ge O O O O O O O O O O Ge Ge Ge O O O O", "tags": "01011100010100111110101100111011011000000010000101000001101110110101001122121222111121212111222212121112122211222112112212211112111212212221121211111111111111111111111", "positions_angstrom": [[4.548, 9.423, 6.192], [9.979, 3.51, 9.174], [1.286, 8.733, 8.801], [0.454, 2.311, 9.771], [7.589, 2.295, 11.696], [4.054, 0.411, 10.235], [8.358, 1.677, 8.362], [8.595, 7.397, 7.656], [8.01, 4.345, 7.467], [4.689, 6.831, 10.031], [7.079, 8.586, 5.702], [10.016, 1.507, 10.846], [4.397, 6.359, 8.579], [4.321, 5.8, 7.082], [3.542, 5.79, 12.541], [4.799, 9.617, 10.896], [8.422, 8.412, 10.075], [1.715, 5.494, 18.455], [9.128, 5.326, 11.641], [0.946, 1.65, 8.344], [9.284, 7.271, 9.174], [2.76, 8.645, 8.114], [6.086, 1.532, 9.616], [3.087, 3.01, 11.571], [8.089, 6.135, 5.476], [7.242, 4.876, 6.123], [9.769, 6.429, 12.615], [4.498, 1.826, 9.574], [3.639, 9.149, 11.923], [6.336, 0.711, 5.22], [5.064, 8.397, 9.889], [3.458, 1.185, 15.27], [6.229, 2.314, 7.26], [3.5, 6.586, 11.112], [9.379, 1.782, 13.504], [0.662, 1.818, 6.733], [0.393, 9.435, 6.126], [3.767, 2.085, 8.194], [6.037, 2.273, 5.662], [2.039, 2.406, 6.158], [8.977, 3.139, 7.931], [6.831, 1.205, 8.26], [2.014, 9.444, 11.847], [0.237, 0.528, 5.827], [6.647, 10.227, 7.639], [4.456, 2.57, 5.521], [3.451, 2.866, 6.777], [7.65, 8.789, 11.495], [1.895, 8.942, 5.685], [9.176, 2.337, 11.998], [9.952, 2.892, 6.648], [6.951, 3.549, 5.15], [3.434, 4.455, 7.059], [9.718, 8.455, 5.533], [8.378, 7.651, 6.068], [4.31, 3.161, 10.467], [1.806, 2.622, 10.646], [3.227, 8.516, 6.54], [6.359, 9.915, 11.457], [9.796, 3.869, 11.834], [1.836, 0.162, 12.948], [3.613, 6.975, 6.212], [5.735, 4.139, 15.638], [5.959, 5.95, 10.479], [6.135, 9.835, 6.142], [9.075, 5.932, 10.103], [0.512, 7.299, 8.978], [6.891, 7.557, 12.239], [0.296, 9.447, 7.739], [5.799, 5.492, 6.516], [6.412, 6.032, 12.024], [1.521, 9.494, 10.258], [1.485, 0.15, 22.32], [5.32, 8.904, 21.841], [8.901, 2.352, 18.604], [0.116, 0.154, 23.793], [6.581, 7.144, 20.137], [9.322, 1.9, 23.42], [1.484, 7.15, 22.319], [9.322, 8.898, 23.423], [4.023, 0.216, 20.077], [6.142, 5.606, 18.094], [4.114, 7.069, 19.732], [1.308, 9.062, 18.138], [5.365, 7.153, 23.799], [7.799, 7.071, 18.237], [8.177, 0.15, 23.848], [5.167, 5.31, 19.804], [2.597, 1.9, 22.036], [0.133, 5.582, 19.708], [0.449, 3.687, 17.023], [9.598, 8.259, 17.565], [0.117, 7.153, 23.793], [8.176, 3.65, 23.847], [4.069, 8.899, 23.424], [6.733, 7.15, 22.325], [5.133, 5.632, 12.942], [0.069, 5.406, 21.836], [8.194, 1.746, 15.086], [7.845, 1.9, 22.037], [9.25, 10.494, 19.531], [3.845, 2.021, 12.62], [4.723, 2.415, 16.207], [1.484, 3.65, 22.319], [5.291, 8.894, 19.666], [8.176, 7.149, 23.85], [5.365, 0.152, 23.797], [7.846, 5.401, 22.036], [4.352, 6.68, 16.255], [2.67, 0.118, 18.637], [7.847, 8.899, 22.037], [5.365, 3.652, 23.799], [4.069, 5.4, 23.425], [1.255, 7.265, 20.205], [9.952, 8.132, 14.89], [4.07, 1.899, 23.426], [5.146, 1.993, 19.643], [6.889, 8.961, 18.288], [0.07, 8.904, 21.836], [5.319, 5.405, 21.842], [1.249, 0.048, 20.24], [0.116, 3.651, 23.791], [2.924, 3.651, 23.847], [8.435, 0.392, 16.436], [3.747, 1.756, 18.008], [10.461, 1.702, 19.752], [6.362, 3.613, 20.238], [6.734, 0.149, 22.326], [6.516, 0.306, 20.101], [0.796, 3.624, 20.096], [3.515, 9.028, 14.715], [2.925, 0.15, 23.848], [10.407, 8.813, 19.635], [0.069, 1.905, 21.834], [2.598, 8.9, 22.033], [9.052, 5.186, 18.363], [9.321, 5.4, 23.421], [6.733, 3.65, 22.325], [5.318, 1.905, 21.841], [2.217, 3.516, 18.008], [3.942, 9.082, 18.114], [2.924, 7.15, 23.846], [7.673, 0.409, 18.27], [2.597, 5.4, 22.035], [0.367, 8.64, 16.343], [2.685, 7.318, 18.276], [9.301, 3.681, 17.45], [5.862, 1.983, 12.594], [1.13, 8.26, 12.495], [10.036, 8.055, 13.178], [8.36, 3.422, 16.038], [1.282, 1.64, 18.309], [6.186, 1.756, 17.803], [8.844, 9.215, 12.517], [7.626, 5.033, 12.232], [3.862, 3.809, 19.474], [3.317, 3.768, 16.461], [1.094, 10.174, 15.74], [1.76, 7.403, 16.26], [6.259, 1.7, 14.607], [5.894, 5.705, 16.308], [3.172, 7.4, 15.179], [2.45, 10.453, 14.625], [7.31, 6.718, 16.239], [9.238, 7.177, 19.806], [2.799, 6.454, 13.785], [2.781, 4.398, 12.303]]}, "structure_after_r2SCAN": {"cell_angstrom": [10.5, 10.5, 29.0], "elements": "O O Si Si O O O O O Si O O O Si Si Si O O Si O Si O O Si O Si O Si O O O O O O O Si Si O Si O Si Si Si O O O Si Si O Si O O O O Si O O Si O O O O O O Si O O O O O Si O Hf O O O O Hf Hf Hf O O O O O Hf O Hf O Hf O O O O Hf Hf O O Hf O O O Hf Hf Hf O O O O Hf O O Hf O O Hf Hf O O O O O O O O Hf O Hf O O O O Hf O O O Hf Hf O Hf O O Hf O Ge In Ge In O Ge O O O O O O O O O O Ge Ge Ge O O O O", "tags": "01011100010100111110101100111011011000000010000101000001101110110101001122121222111121212111222212121112122211222112112212211112111212212221121211111111111111111111111", "positions_angstrom": [[4.548, 9.423, 6.192], [9.989, 3.524, 9.156], [1.286, 8.733, 8.801], [0.475, 2.338, 9.756], [7.637, 2.332, 11.642], [4.072, 0.421, 10.193], [8.358, 1.677, 8.362], [8.595, 7.397, 7.656], [8.01, 4.345, 7.467], [4.734, 6.843, 10.014], [7.079, 8.586, 5.702], [10.05, 1.52, 10.817], [4.397, 6.359, 8.579], [4.321, 5.8, 7.082], [3.575, 5.819, 12.518], [4.817, 9.63, 10.857], [8.433, 8.416, 10.061], [1.758, 5.687, 18.318], [9.164, 5.351, 11.634], [0.946, 1.65, 8.344], [9.288, 7.27, 9.171], [2.76, 8.645, 8.114], [6.095, 1.566, 9.614], [3.109, 3.054, 11.539], [8.089, 6.135, 5.476], [7.242, 4.876, 6.123], [9.816, 6.479, 12.57], [4.505, 1.852, 9.568], [3.648, 9.154, 11.862], [6.336, 0.711, 5.22], [5.102, 8.409, 9.854], [3.491, 1.326, 15.166], [6.229, 2.314, 7.26], [3.541, 6.589, 11.079], [9.45, 1.795, 13.449], [0.662, 1.818, 6.733], [0.393, 9.435, 6.126], [3.767, 2.085, 8.194], [6.037, 2.273, 5.662], [2.039, 2.406, 6.158], [8.977, 3.139, 7.931], [6.831, 1.205, 8.26], [2.031, 9.494, 11.802], [0.237, 0.528, 5.827], [6.647, 10.227, 7.639], [4.456, 2.57, 5.521], [3.451, 2.866, 6.777], [7.665, 8.816, 11.476], [1.895, 8.942, 5.685], [9.221, 2.364, 11.962], [9.952, 2.892, 6.648], [6.951, 3.549, 5.15], [3.434, 4.455, 7.059], [9.718, 8.455, 5.533], [8.378, 7.651, 6.068], [4.316, 3.216, 10.417], [1.824, 2.672, 10.621], [3.227, 8.516, 6.54], [6.372, 9.936, 11.421], [9.838, 3.898, 11.818], [1.882, 0.268, 12.824], [3.613, 6.975, 6.212], [5.802, 4.304, 15.529], [6.016, 5.975, 10.457], [6.135, 9.835, 6.142], [9.076, 5.932, 10.089], [0.512, 7.299, 8.978], [6.902, 7.591, 12.229], [0.296, 9.447, 7.739], [5.799, 5.492, 6.516], [6.451, 6.058, 12.009], [1.513, 9.523, 10.227], [1.512, 0.368, 22.164], [5.347, 9.122, 21.685], [8.958, 2.573, 18.434], [0.143, 0.371, 23.637], [6.614, 7.354, 19.98], [9.349, 2.117, 23.264], [1.511, 7.368, 22.163], [9.349, 9.116, 23.267], [4.058, 0.422, 19.933], [6.193, 5.795, 17.957], [4.148, 7.274, 19.596], [1.329, 9.283, 17.976], [5.392, 7.37, 23.643], [7.834, 7.273, 18.112], [8.204, 0.367, 23.693], [5.188, 5.511, 19.654], [2.624, 2.118, 21.88], [0.162, 5.787, 19.554], [0.498, 3.905, 16.84], [9.635, 8.439, 17.462], [0.144, 7.37, 23.638], [8.203, 3.868, 23.691], [4.096, 9.116, 23.268], [6.76, 7.368, 22.169], [5.165, 5.643, 12.906], [0.096, 5.623, 21.68], [8.238, 1.88, 14.996], [7.872, 2.118, 21.881], [9.289, 10.711, 19.39], [3.897, 2.039, 12.541], [4.768, 2.584, 16.079], [1.511, 3.868, 22.164], [5.328, 9.101, 19.513], [8.203, 7.367, 23.694], [5.392, 0.369, 23.642], [7.872, 5.619, 21.88], [4.426, 6.863, 16.137], [2.709, 0.331, 18.495], [7.874, 9.117, 21.881], [5.392, 3.869, 23.643], [4.096, 5.617, 23.269], [1.292, 7.484, 20.036], [9.975, 8.208, 14.844], [4.096, 2.116, 23.27], [5.183, 2.207, 19.5], [6.916, 9.171, 18.146], [0.097, 9.122, 21.681], [5.346, 5.622, 21.686], [1.287, 0.261, 20.08], [0.143, 3.869, 23.636], [2.951, 3.868, 23.691], [8.496, 0.543, 16.334], [3.789, 1.96, 17.868], [10.498, 1.919, 19.591], [6.389, 3.823, 20.083], [6.761, 0.367, 22.17], [6.554, 0.521, 19.959], [0.817, 3.834, 19.933], [3.551, 9.172, 14.583], [2.952, 0.367, 23.692], [10.426, 9.022, 19.496], [0.096, 2.122, 21.678], [2.625, 9.118, 21.877], [9.101, 5.392, 18.2], [9.348, 5.617, 23.266], [6.76, 3.868, 22.169], [5.345, 2.123, 21.685], [2.25, 3.719, 17.829], [3.972, 9.283, 17.975], [2.95, 7.367, 23.69], [7.71, 0.605, 18.151], [2.624, 5.618, 21.879], [0.412, 8.813, 16.244], [2.706, 7.523, 18.159], [9.351, 3.898, 17.268], [5.909, 2.018, 12.544], [1.158, 8.331, 12.493], [10.056, 8.106, 13.142], [8.422, 3.6, 15.855], [1.318, 1.848, 18.148], [6.232, 1.952, 17.667], [8.859, 9.256, 12.482], [7.668, 5.072, 12.246], [3.893, 4.018, 19.314], [3.359, 3.944, 16.284], [1.097, 10.326, 15.561], [1.808, 7.575, 16.147], [6.292, 1.816, 14.547], [5.963, 5.882, 16.173], [3.221, 7.55, 15.074], [2.492, 10.6, 14.507], [7.369, 6.906, 16.104], [9.265, 7.383, 19.686], [2.84, 6.551, 13.721], [2.812, 4.423, 12.308]]}, "run_times": ["melt and quench of 2 cells with the learned potential PET-MAD, 64 runs (167 atoms): 2,345 to 8,513 s each on 4 vCPUs (AMD EPYC, Intel Xeon).", "r²SCAN relaxation, 126 runs (167 atoms): 116 to 744 s each on 16 vCPUs (AMD EPYC, Intel Xeon).", "HSE06 single point, 4 runs (167 atoms): 436 to 985 s each on 16 vCPUs (AMD EPYC, Intel Xeon).", "r²SCAN relaxation (167 atoms): 988 s on 16 vCPUs (Intel Xeon)."]}